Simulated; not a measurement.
{"formula": "K2CuRhBr6", "space_group": "Fm-3m", "property": "spin–orbit splittings at the band edges", "method": {"name": "r²SCAN with spin–orbit coupling", "program": "dft", "known_error": "In our tests on 11 semiconductors with no atom heavier than tellurium, r²SCAN's split-off energies were typically 5% under the measured ones (in Carrier and Wei, arXiv:cond-mat/0403409), while its gaps are usually too narrow, and its spin splittings have had only one test against measurement (Sakano et al., arXiv:1205.3005)."}, "notes": ["The bands, and so the gap, were made self-consistent with spin–orbit coupling, with no atom moved.", "The crystal has an inversion, which with time reversal keeps every level twofold, so no band's spins are split.", "The remaining notes are on the crystal's structure and ground state.", "r²SCAN binds monovalent Cu in halides too weakly against divalent Cu and the metal, by 0.3 to 0.5 eV for each Cu atom in our tests against measurement. So it makes the real CuCl, CuBr and CuI unstable, and halides with less Cu too stable.", "r²SCAN+rVV10 puts Cu's and Ag's filled d levels too high, so such a compound's gap is typically 1 to 2 eV too narrow, and can close."], "values": {"r²SCAN_gap_without_the_coupling_eV": 0.31, "r²SCAN_gap_with_the_coupling_eV": 0.25, "valence_top_at": "L", "conduction_bottom_at": "X", "valence_spin_splitting_meV": 0, "valence_spin_splitting_coefficient_α_eV_Å": 0, "conduction_spin_splitting_meV": 0, "conduction_spin_splitting_coefficient_α_eV_Å": 0}, "structure": {"cell": {"a": 10.188}, "sites": [["K", "8c", 0.25, 0.25, 0.25], ["Cu", "4a", 0, 0, 0], ["Rh", "4b", 0.5, 0.5, 0.5], ["Br", "24e", 0.2533, 0, 0]], "relaxed_in": "r²SCAN+rVV10", "starting_structure": "a calculated one from the Open Quantum Materials Database"}, "ground_state": {"method": "r²SCAN+rVV10", "program": "dft", "energy_above_hull_meV_per_atom": 47, "magnetic_order": "none"}, "notes_on_the_results": {"notes": ["Without the coupling, neither edge is a threefold level that lies clear of the other bands, so no split-off energy is given."]}, "run_times": {"this_property": ["r²SCAN single point, 2 runs (10 atoms): 5 s (4×4×4 k-mesh) and 9 s (5×5×5 k-mesh) on 4 vCPUs (Intel Xeon).", "r²SCAN single point with band energies, 4 runs (10 atoms, 5×5×5 k-mesh): from 9 s (bands at 4 k-points) to 16 s (bands at 34 k-points) on 4 vCPUs (Intel Xeon), summing to 47 s.", "r²SCAN+SOC single point with band energies (10 atoms, 4×4×4 k-mesh, with a search for the band edges over many further k-points): 11 s on 16 vCPUs (Intel Xeon).", "Together these used 7.0 vCPU-minutes."]}}